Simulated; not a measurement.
{"formula": "BaSrAg2Se2F2", "space_group": "P4mm", "property": "surface energy and band edges", "of": {"face": "(1 0 1)", "terminations": ["Se, with AgF at 0.76 Å beneath it as cut", "Se, with AgF at 0.70 Å beneath it as cut"]}, "method": {"name": "r²SCAN on a slab", "program": "dft"}, "notes": ["The cut breaks 4.5 Ag–Se (2.77 to 2.78 Å), 4.5 Ba–Se (3.37 Å), 4.5 Sr–Se (3.34 Å), 2.3 Ba–F (2.65 Å) and 2.3 Sr–F (2.50 Å) bonds per nm², besides 4.5 Ag–Ag (3.01 Å) contacts, for the two new faces together.", "The slab's two sides differ, so its energy and stress are their means, and any pair of numbers is in the order of the terminations.", "The slab is bare and stoichiometric. A learned potential (PET-OMat) chose its cut.", "The remaining notes are on the crystal's structure and ground state.", "r²SCAN puts Cu's and Ag's filled d levels too high, so such a compound's gap is typically 0.6 to 1.1 eV too narrow, and can close."], "caution": "Some of these results are doubtful; see the notes after them.", "values": {"mean_surface_energy_J_per_m2": null, "ionisation_energy_eV": null, "electron_affinity_eV": null}, "structure": {"cell": {"a": 4.256, "c": 9.424}, "sites": [["Ag", "2c", 0.5, 0, 0], ["Ba", "1a", 0, 0, 0.3513], ["Sr", "1b", 0.5, 0.5, 0.6582], ["Se", "1a", 0, 0, 0.8124], ["Se", "1b", 0.5, 0.5, 0.1905], ["F", "2c", 0.5, 0, 0.5182]], "relaxed_in": "r²SCAN", "starting_structure": "a calculated one from the Open Quantum Materials Database", "slab": {"atoms": 40, "thickness_A": 19.4, "surface_cell": {"a": 4.26, "b": 10.34, "gamma": 90.0}}}, "ground_state": {"method": "r²SCAN", "program": "dft", "energy_above_hull_meV_per_atom": 7, "magnetic_order": "none"}, "notes_on_the_results": {"notes": ["Those differ slightly, which adds to the error of any difference between the runs, and can by itself fail a check.", "As cut, the slab has an electric field inside, from a polar cut or from charge that passes between its sides, and it wasn't relaxed. Another termination of this face needn't have one. Such a field tilts a slab's levels, and makes its energy depend on its thickness. So its figures are unreliable, and none is given as a value."], "on_the_method": {"known_error": "None applies, since it gives no value."}}, "run_times": {"this_property": ["The learned potential PET-OMat, first guess at the structure, which DFT may not use (8 atoms): 10 s on 4 vCPUs (AMD EPYC).", "The learned potential PET-OMat, screening and relaxations of candidate slabs, 5 runs (at most 128 atoms): from 26 s (1 face) to 5.6 min (12 faces) on 16 vCPUs (AMD EPYC), summing to 9.8 min.", "r²SCAN single point, 9 runs: from 21 s (16 atoms, 567 k-points) to 2.2 min (48 atoms, 81 k-points, cell with vacuum) on 16 vCPUs (AMD EPYC), summing to 7.0 min.", "r²SCAN single point, 7 runs: from 12 s (8 atoms, 70 k-points) to 50 s (24 atoms, 15 k-points, cell with vacuum) on 4 vCPUs (AMD EPYC), summing to 2.6 min.", "r²SCAN relaxation in a fixed cell, 2 runs (8 k-points, cell with vacuum): 22 s (24 atoms, 6 steps) and 42 s (40 atoms, 7 steps) on 16 vCPUs (AMD EPYC).", "r²SCAN single point with band energies (40 atoms, 15 k-points, bands at 21 k-points, cell with vacuum): 58 s on 16 vCPUs (AMD EPYC).", "r²SCAN single point with band energies, 2 runs (8 atoms, bands at 1 k-point): 10 s (64 k-points) and 10 s (75 k-points) on 4 vCPUs (AMD EPYC).", "HSE06 single point (8 atoms, 64 k-points): 14 s on 16 vCPUs (AMD EPYC).", "HSE06 single point (24 atoms, 6 k-points, cell with vacuum): 59 s on 16 vCPUs (AMD EPYC).", "r²SCAN single point, 4 runs (cell with vacuum): from 79 s (32 atoms, 81 k-points) to 3.9 min (48 atoms, 81 k-points) on 16 vCPUs (AMD EPYC), summing to 10 min.", "r²SCAN relaxation in a fixed cell, 3 runs (cell with vacuum): from 1.7 min (32 atoms, 9 k-points, 4 steps) to 12 min (48 atoms, 36 k-points, 4 steps) on 16 vCPUs (AMD EPYC), summing to 16 min.", "r²SCAN single point with band energies (48 atoms, 81 k-points, bands at 10 k-points, cell with vacuum): 5.1 min on 16 vCPUs (AMD EPYC).", "Together these used 14 vCPU-hours.", "These runs were for 7 cuts of its faces together."]}}